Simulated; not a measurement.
{"formula": "Ta2NbP", "space_group": "Cmcm", "property": "Bader charges", "method": {"name": "r²SCAN, with Bader's analysis of the density", "program": "our DFT code", "known_error": "In our tests on over 100 crystals, our DFT code's and VASP's mean charges of an element differed by 0.01 e in the median, and by about 0.3 e at most, in perchlorates, where our DFT code's match a calculation with all the electrons."}, "notes": ["A Bader charge is not an oxidation state: in a salt it's usually smaller, and in an alloy it also counts how the atoms share the space.", "Our own script averages the atoms' charges, and gives any maximum of the density on a bond between two like atoms of a non-metal or metalloid to those atoms.", "Electrons between the atoms, as in an electride, count as an atom's unless the density has a maximum there.", "The values leave out spin–orbit coupling."], "values": {"mean_charges_e": {"Ta": 0.51, "Nb": 0.73, "P": -1.75}, "mean_basin_volumes_Å3": {"Ta": 16.4, "Nb": 15.8, "P": 17.1}}, "structure": {"cell": {"a": 3.429, "b": 9.646, "c": 7.94}, "sites": [["Ta", "8f", 0, 0.1431, 0.0544], ["Nb", "4c", 0, 0.4549, 0.25], ["P", "4c", 0, 0.7449, 0.25]], "relaxed_in": "r²SCAN", "starting_structure": "a calculated one from the Alexandria database"}, "ground_state": {"method": "r²SCAN", "program": "our DFT code", "energy_above_hull_meV_per_atom": 13, "magnetic_order": "none"}, "run_times": {"this_property": ["Our DFT code, r²SCAN single point with Bader charges (8 atoms, 750 k-points): 45 s on 4 vCPUs (AMD EPYC)."]}}